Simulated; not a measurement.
{"formula": "Y2Pd4ZnGe3", "space_group": "P-4m2", "property": "optical response and colour of a metal", "method": {"name": "r²SCAN", "program": "dft", "known_error": "In our tests on 21 metals, its reflectance near 633 nm missed the measured one by 4 percentage points in the median, but by 19 to 28 in copper, TiN and AuAl₂, and in an earlier test by 38 in VN."}, "notes": ["The spectrum is that of independent particles, without local fields or spin–orbit coupling. The free electrons' damping isn't calculated, but taken as 0.1 eV. The transitions between bands are smeared by 0.1 eV, and their lifetimes, which would smooth peaks and dips, are left out.", "A reflectance is a flat surface's at normal incidence, and the colour is that of its mirror reflection in daylight. They and ε are means over polarisations. The film is free-standing and has that mean ε, and the sunlight is AM1.5G. The sphere is far smaller than the wavelength, and a value for a range is a mean over photon energy.", "The lowest plasmon is taken as the first energy at which ε₁ rises through zero with an ε₂ under 2, or under 5 if that zero is sharp. The strongest peak of energy loss can lie far higher. Over 8 eV ε₁ often grazes zero, so the plasmon can be many eV wide, and another zero could have counted. Its energy hasn't been tested against measurement."], "values": {"unscreened_plasma_energy_of_free_electrons_eV": 4.47, "least_unscreened_plasma_energy_over_polarisations_eV": 3.47, "polarisation_of_plasmon_and_onset": "across c", "lowest_plasmon_eV": 14.85, "interband_onset_eV": null, "reflectance_percent": {"450 nm": 40, "550 nm": 53, "633 nm": 55, "650 nm": 55}, "permittivity_at_633_nm": {"ε1": -4.1, "ε2": 12}, "interband_ε2": {"0.5 eV": 89, "0.75 eV": 46, "1 eV": 27, "1.25 eV": 18, "1.5 eV": 15, "2 eV": 12, "3 eV": 7.6, "5 eV": 6.7}, "plasmonic_quality_−ε1/ε2_at_633_nm": 0.35, "colour_CIELAB": {"L*": 78, "a*": -1, "b*": 13, "C*": 13}, "sunlight_absorbed_by_an_opaque_piece_percent": 38, "daylight_through_a_10_nm_film_percent": 39, "width_of_hyperbolic_range_eV": 0.0, "absorption_of_a_small_sphere_in_water_um2_per_um3": {"400 to 700 nm": 26, "700 to 1350 nm": 6.6}, "mean_interband_ε2_from_800_to_2500_nm": 34}, "structure": {"cell": {"a": 4.195, "c": 10.315}, "sites": [["Y", "2g", 0, 0.5, 0.2506], ["Pd", "1a", 0, 0, 0], ["Pd", "1b", 0.5, 0.5, 0], ["Pd", "2g", 0, 0.5, 0.6328], ["Zn", "1c", 0.5, 0.5, 0.5], ["Ge", "1d", 0, 0, 0.5], ["Ge", "2g", 0, 0.5, 0.8656]], "relaxed_in": "r²SCAN", "starting_structure": "a calculated one from the Alexandria database"}, "ground_state": {"method": "r²SCAN", "program": "dft", "energy_above_hull_meV_per_atom": 50, "magnetic_order": "none"}, "notes_on_the_results": {"notes": ["The free electrons' plasma energy is 4.47 eV (4.9 across c and 3.5 along c). The plasmon is given for light polarised across c, where the crystal conducts best. That polarisation's ε₁ first rises through zero at 3.06 eV, but with an ε₂ of 7.6 that is too damped to count as a plasmon. The lowest zero that is sharp, or has little loss, is the plasmon at 14.85 eV.", "Up to 8 eV, the mean ε₂ of the transitions between bands has a local peak of 9.4 at 3.6 eV. For light polarised across c, the ε₂ of the transitions between bands is already over 1 at 0.3 eV, the lowest energy that is looked at, so no onset is given. A clear window, in which it stays under 1 just above the plasmon, is looked for only where the plasmon lies under 5 eV.", "At 633 nm, by axis, ε is −1.1 + 13i across c and −10 + 9.6i along c. Depending on the polarisation, it reflects 48% across c and 69% along c, a contrast of 21 points.", "The absorption of a small sphere of it in water has no strong, clear peak between 0.5 and 5 eV, but rises to 60 μm² per μm³ by 5 eV. The sphere's plasmon needs ε₁ near −3.5 and a small ε₂.", "From 4.71 eV to 6.80 eV, ε₁ is negative for one polarisation and positive for another, and that is the widest of several such stretches. But to count as hyperbolic it has to be larger in size than ε₂ in both, and no such range is 0.05 eV wide. Within that stretch it comes nearest at 5.32 eV, where ε is 1.2 + 6.3i across c and −2.0 + 6.8i along c."]}, "run_times": {"this_property": ["r²SCAN single point with independent-particle optics (10 atoms, 384 k-points, 192-point k-mesh for the optics, 162 bands, k·p interpolation between the k-points): 2.1 min on 4 vCPUs (AMD EPYC)."]}}